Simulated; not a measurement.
{"formula": "ScCo", "space_group": "Pm-3m", "property": "shifts of the vibrations at Γ with pressure", "method": {"name": "harmonic modes at Γ, from force constants by displacements in r²SCAN, in cells with 2% less and more volume, with the shape and atoms relaxed, in the same magnetic order", "program": "The DFT code, with our own scripts for the modes and their slopes", "known_error": "In our only test on a metal, Sb, the slope was nearly twice the measured one, while in 14 insulators without moments, half of 62 measured slopes, all under 10 cm⁻¹ per GPa, were met within 0.4."}, "notes": ["A Grüneisen parameter is −d ln ν/d ln V, and a slope is that times the frequency over the bulk modulus, both at zero pressure and 0 K.", "In our tests on 20 non-magnetic metals in r²SCAN, 1.5 times the k-points along each axis changed the highest line's Grüneisen parameter by 3% or less in 18, and by 10 and 14% in the other two.", "The magnetic order lowers the symmetry, and so splits some lines. Their means are given.", "In our tests, two codes' Grüneisen parameters differed by up to 0.15 for lines above 170 cm⁻¹, and mostly by up to 0.4 for those from 90 to 150, and none under 90 was compared.", "The k-points can move a metal's low modes far: in our tests a denser mesh raised one by half in one metal, and made a large imaginary one real in another.", "The remaining notes are on the crystal's structure and ground state.", "r²SCAN can give a metal moments that are too large, or that the real one lacks, and can choose the wrong order."], "caution": "Some of these results are doubtful; see the notes after them.", "structure": {"cell": {"a": 3.138}, "sites": [["Sc", "1a", 0, 0, 0], ["Co", "1b", 0.5, 0.5, 0.5]], "relaxed_in": "r²SCAN", "starting_structure": "a measured one from the Crystallography Open Database"}, "values": {"highest_mode_slope_cm-1_per_GPa": 3.2, "highest_mode_gruneisen_parameter": 1.41, "least_gruneisen_parameter_of_modes_from_50_cm-1": 1.41, "modes": [{"frequency_cm-1": 226, "symmetry": "T1u", "allowed_in": "infrared", "gruneisen_parameter": 1.41, "slope_cm-1_per_GPa": 3.2, "kinetic_energy_and_motion": "Sc 57%, Co 43%"}], "bulk_modulus_GPa": 101}, "ground_state": {"method": "r²SCAN", "program": "dft", "energy_above_hull_meV_per_atom": 0, "magnetic_order": "antiferromagnetic"}, "notes_on_the_results": {"notes": ["If it's really a metal, free electrons largely hide the infrared lines.", "A separate calculation of its harmonic spectrum, by frozen waves, found no imaginary mode at its own wavevectors.", "The remaining notes are on the crystal's structure and ground state.", "In its magnetic order, a distortion strains the crystal by up to 1.5%, which is averaged out in the structure that is given."]}, "run_times": {"this_property": ["r²SCAN relaxation in a fixed cell, 5 runs (4 atoms, 3,388 k-points, spin-polarised, 1 step): 13 to 16 s each on 16 vCPUs (AMD EPYC), summing to 72 s.", "r²SCAN finite-difference Γ-point phonons with their ground state, 3 runs (4 atoms, 3,150 k-points, spin-polarised): 3.3 to 3.9 min each on 16 vCPUs (AMD EPYC), summing to 11 min.", "Together these used 3.2 vCPU-hours."]}}